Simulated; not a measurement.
{"formula": "C8H12N2NiO4S", "space_group": "Pmc2_1", "property": "effective masses", "method": {"name": "r²SCAN+rVV10 without spin–orbit coupling or phonons, as the bare bands' conductivity masses, averaged over each edge's carriers at 300 K", "program": "The DFT code and BoltzTraP2 26.3.1", "known_error": "We have no test on magnets or on bands as narrow as its electrons' and holes', whose masses depend strongly on the functional, and whose real carriers often hop as small polarons."}, "notes": ["A carrier's mass is the harmonic mean over directions.", "The distance to the next band is the least at one k-point, among the states within 0.1 eV of the edge.", "A density-of-states mass is that of one band with both spins which would hold as many carriers.", "The moments are held in their order, which a real crystal may have lost at 300 K. Another order, even of nearly the same energy, can halve or double a heavy mass.", "Values are capped at 50 mₑ. A heavier mass is only rough, and the interpolation's noise can make it far too light.", "Coordinates of k are in the reciprocal axes of the conventional cell.", "The remaining notes are on the crystal's structure and ground state.", "Without a U, the gap in r²SCAN+rVV10 of a compound with moments on an open d shell can be several times too narrow.", "r²SCAN+rVV10 can choose the wrong magnetic order, or give one to a crystal that really has none."], "caution": "Some of these results are doubtful; see the notes after them.", "structure": {"cell": {"a": 10.636, "b": 4.755, "c": 9.602}, "sites": [["N", "4c", 0.3501, 0.0531, 0], ["H", "2a", 0, 0.1456, 0.3644], ["H", "2a", 0, 0.3924, 0.7167], ["H", "4c", 0.2017, 0.4182, 0.1319], ["H", "4c", 0.2184, 0.2311, 0.4214], ["H", "4c", 0.2427, 0.0695, 0.8204], ["H", "4c", 0.3439, 0.008, 0.1034], ["H", "4c", 0.3712, 0.2619, 0.9954], ["Ni", "2b", 0.5, 0.1594, 0.4176], ["C", "2a", 0, -0.023, 0.4408], ["C", "2a", 0, 0.443, 0.1383], ["C", "4c", 0.1144, 0.1257, 0.9891], ["C", "4c", 0.1141, 0.3379, 0.0894], ["C", "4c", 0.2314, 0.0037, 0.4277], ["O", "2b", 0.5, 0.1004, 0.7483], ["O", "2b", 0.5, 0.4582, 0.5753], ["O", "4c", 0.3884, 0.4573, 0.2938], ["S", "2b", 0.5, 0.4096, 0.7284]], "relaxed_in": "r²SCAN+rVV10", "starting_structure": "a measured one from the Crystallography Open Database"}, "values": {"electron_mass_mₑ": 17, "electron_masses_by_direction_mₑ": {"along b": 13, "along c": 16, "along a": 25}, "electron_density_of_states_mass_mₑ": 9.4, "effective_density_of_conduction_states_at_300_K_per_cm3": 7.3e+20, "conduction_bottom_at": "zone-boundary point k = (0, 0.5, 0)", "distance_to_the_next_conduction_band_of_its_spin_eV": 0.0, "distance_to_the_conduction_bottom_of_the_other_spin_eV": 0.83, "hole_mass_mₑ": 4.7, "hole_masses_by_direction_mₑ": {"along a": 1.7, "along c": 28, "along b": "over 50"}, "hole_density_of_states_mass_mₑ": 6.6, "effective_density_of_valence_states_at_300_K_per_cm3": 4.2e+20, "valence_top_at": "Γ", "distance_to_the_next_valence_band_of_its_spin_eV": 0.0, "distance_to_the_valence_top_of_the_other_spin_eV": 0.16}, "ground_state": {"method": "r²SCAN+rVV10", "program": "dft", "energy_above_hull_meV_per_atom": 154, "magnetic_order": "ferromagnetic", "kind_of_order_is_decided_in_this_method": false}, "notes_on_the_results": {"notes": ["Holes, whose edge lies at Γ: 1.70 mₑ along a, 28.3 along c and 56 along b, with a harmonic mean of 4.68. Their density-of-states mass, that of one band with both spins which would hold as many carriers as all their valleys do, is 6.58 mₑ. At the edge's own wavevector, the next band of its spin lies 0.03 eV lower. Among the states within 0.1 eV of the edge, that vertical distance falls to zero. The other spin's edge lies about 0.16 eV lower.", "HSE06 puts the conduction bottom at zone-boundary point k = (0.5, 0.5, 0), so the electrons' masses may differ from these.", "HSE06 puts the valence top at zone-boundary point k = (0.5, 0.5, 0), so the holes' masses may differ from these.", "The remaining notes are on the crystal's structure and ground state.", "The magnetic order is undecided, since the lowest states are too close to rank with confidence.", "The gap depends on the order: in r²SCAN+rVV10 and on the same k-points, another state, with opposed spins and no net moment, has a gap that is 0.06 eV wider."]}, "run_times": {"this_property": ["r²SCAN+rVV10 single point with band energies, 5 runs (56 atoms, 80 k-points, spin-polarised): from 58 s (bands at 28 k-points) to 3.9 min (bands at 320 k-points) on 16 vCPUs (AMD EPYC), summing to 14 min.", "BoltzTraP2, band interpolation and Boltzmann transport (56 atoms, 18 bands, 413 irreducible k-points): 6 s on 4 vCPUs (Intel Xeon).", "Together these used 3.8 vCPU-hours."]}}